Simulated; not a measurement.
{"fragment": "COOH", "formula": "CHO2", "face": "θ-CuAl₂(001)", "about": "Part of a network of reactions for the thermal atomic layer deposition of CuAl2 on itself. The slab was cut from the crystal at rev-vdW-DF2's lattice (a = 6.044, c = 4.870 Å), and is 7.1 Å thick, with its lowest 55% of atoms held and Al outermost. In rev-vdW-DF2 it had the lowest surface energy of 29 endings of 9 low-index faces that aren't polar, each in its smallest cell, at chemical potentials midway between those of the film's equilibria with its two neighbouring solids. In rev-vdW-DF2's tests of this slab with Cl, CO and an adatom, a finer k-mesh than the energies' moved an energy of adsorption by up to 0.07 eV (5.8%), a wider cell (where the site was the same) by 0.02 eV (1.8%), and more held layers by 0.10 eV (8.0%), where the percentages are of those energies' mean size. The film is taken to be this form of the crystal, though it may grow in another, or be amorphous.", "method": "Plane-wave PAW DFT. rev-vdW-DF2 made the structures and vibrations, from starts that learned potentials proposed, and r²SCAN+rVV10, optB88-vdW and RPBE are single points on those structures. optB88-vdW is close kin to rev-vdW-DF2, so their agreement shows little, and RPBE has no dispersion, so it binds large fragments too weakly. A star marks what is adsorbed. Each fragment is alone in its cell on a clean face, where a film that grows is crowded and rough. Energies are electronic, with no zero-point energy unless they say so. The slab is Al64Cu24, with its lowest 48 atoms held, in a cell of 1.46 nm² by 25 Å, with a dipole correction. Its k-mesh is 3×3 for structures and 3×3 for energies, which are extrapolated from a Gaussian smearing of 0.2 eV. Each energy had a search for lower electronic states. rev-vdW-DF2's also tested for a magnet, and the other methods have spin only where it found one. Free molecules and solids were relaxed in rev-vdW-DF2 too, in cells and meshes of their own, and each method has one cutoff for them and the slab. Atoms count as bonded within 1.22 times the sum of their covalent radii plus 0.1 Å, and hollows of different stacking aren't told apart. Wavenumbers are with the slab held still, so by the reduced mass the stretch of a bond to one of its atoms is too low, by up to about half where that atom is much the lighter.", "search": "The learned potential PET-MAD relaxed 48 starts, which were made by docking it at random sites. It then tried 32 changes to the lowest. Another learned potential relaxed 96 more starts. DFT relaxed 5 of the proposed structures.", "known_errors": ["Against 9 binding energies of H, O and small molecules on Ru, Rh and Ir, derived from measurements, the mean absolute error was 0.33 eV (29% of the mean size) in rev-vdW-DF2, 0.49 (43%) in r²SCAN+rVV10, 0.33 (29%) in optB88-vdW and 0.29 (25%) in RPBE. In rev-vdW-DF2, all of them were too strong. RPBE's error is mostly that of NH₃ and two alkanes, which it binds too weakly or not at all. In rev-vdW-DF2, 7 differences between them of over 0.2 eV (0.61 on average) were 25% off, and 100% had the right sign. So rev-vdW-DF2 missed our pass mark (0.2 eV and 25%, with differences under 50% off and 85% right in sign). Trends between faces are barely tested. No measured case had a halogen, a precursor or a large ligand, or was on Mo or a compound.", "A random 75 early fragments were searched again, about three times as hard and from another seed. In rev-vdW-DF2 that found a state over 0.1 eV lower (3% of a mean formation energy) in 6 of them, by at most 0.8 eV. The larger ones among them had had about 50 to 65 starts on PET-MAD, where later ones have 112."], "first_starts_that_became_something_else_on_PET-MAD": {"CO* + OH*": 6}, "formation_energy_eV": {"reaction": "2 H2O(g) + CH4(g) → COOH* + 3.5 H2(g)", "rev-vdW-DF2": 1.13, "r²SCAN+rVV10": 1.34, "optB88-vdW": 0.98, "RPBE": 1.77, "range": "0.79 eV, 61% of their mean size (0.36 eV without RPBE)", "signs": "agree"}, "in_rev-vdW-DF2": {"bonded": "O to 1 Al; C to 1 Al", "bonds_to_the_slab_Å": {"O1–Al(s)": [1.9], "C2–Al(s)": [2.04]}, "own_bonds_Å": {"O1–C2": 1.29, "C2–O3": 1.33, "O3–H4": 0.99}, "bader_charge_e": -1.05, "bader_charges_e": {"O1": -1.34, "C2": 0.81, "O3": -1.08, "H4": 0.56}, "work_function_eV": {"clean": 4.06, "with_it": 3.81}, "largest_move_of_a_slab_atom_Å": 0.34, "poses_and_their_eV_above_it_on_the_structures_mesh": [["O to 1 Al; C to 1 Al", 0.0], ["O to 1 Al; C to 2 Al", 0.05], ["O to 1 Al; C to 1 Al", 0.07], ["O to 1 Al; C to 2 Al", 0.24]], "structure_Å": "O1 0.00 0.00 1.97; C2 1.23 0.40 1.96; O3 1.74 0.68 3.16; H4 1.04 0.55 3.84; Al(s) -0.84 -0.30 0.29; Al(s) 2.15 0.69 0.16"}, "run_times": ["a search for a fragment's poses with the learned potential PET-MAD (92 atoms): 226 s on 16 vCPUs (AMD EPYC).", "relaxations with a learned potential, and not DFT (92 atoms): 14 s on one shared H100.", "rev-vdW-DF2 relaxation of a slab, 6 runs (88 to 92 atoms): 45 to 168 s each on 16 vCPUs (AMD EPYC).", "rev-vdW-DF2 single point on a slab, with a search for lower electronic states, 4 runs (88 to 92 atoms): 29 to 243 s each on 16 vCPUs (AMD EPYC).", "r²SCAN+rVV10 single point on a slab, with a search for lower electronic states, 2 runs (88 to 92 atoms): 112 to 129 s each on 16 vCPUs (AMD EPYC).", "optB88-vdW single point on a slab, with a search for lower electronic states, 2 runs (88 to 92 atoms): 32 to 41 s each on 16 vCPUs (AMD EPYC).", "RPBE single point on a slab, with a search for lower electronic states, 2 runs (88 to 92 atoms): 34 to 43 s each on 16 vCPUs (AMD EPYC).", "rev-vdW-DF2 force constants of an adsorbate by finite differences in the DFT code (92 atoms): 500 s on 16 vCPUs (AMD EPYC)."]}